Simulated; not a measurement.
{"formula": "CsLiSnTe2", "space_group": "C2/m", "property": "electric field gradients and quadrupole couplings", "method": {"name": "r²SCAN+rVV10", "program": "dft", "known_error": "In our tests on 74 crystals, 83 quadrupole couplings of various elements lay typically 10% from the measured ones, and within 25% four times in five, though small ones can be far off."}, "notes": ["The gradients are for atoms at rest. Vzz is the tensor's principal value of largest size. A coupling is the size of eQVzz/h, for the isotope's tabulated quadrupole moment Q (Stone, IAEA, INDC(NDS)-0833, 2021). A site's number counts its element's sites in the structure's order.", "Spin–orbit coupling is left out, which can move the gradients at and beside Sn and Te. In our tests it moved some heavy elements' by next to nothing, and Bi's in Bi₂Se₃ by over half.", "The remaining notes are on the crystal's structure and ground state.", "The gap in r²SCAN+rVV10 is typically 20 to 30% too narrow, by our tests."], "values": {"sites": {"Cs": {"Vzz_1e21_V_per_m2": -6.85, "asymmetry": 0.35, "isotope": "133Cs", "quadrupole_coupling_size_MHz": 0.568, "highest_NQR_line_MHz": 0.12}, "Li": {"Vzz_1e21_V_per_m2": -0.031, "asymmetry": 0.77, "Vzz_axis": "along b", "isotope": "7Li", "quadrupole_coupling_size_MHz": 0.03, "highest_NQR_line_MHz": 0.016}, "Sn": {"Vzz_1e21_V_per_m2": -15.8, "asymmetry": 0.06}, "Te1": {"Vzz_1e21_V_per_m2": -30.9, "asymmetry": 0.53}, "Te2": {"Vzz_1e21_V_per_m2": 34.1, "asymmetry": 0.09}}}, "structure": {"cell": {"a": 16.243, "b": 4.556, "c": 10.565, "beta": 92.59}, "sites": [["Cs", "4i", 0.1438, 0, 0.3072], ["Li", "4i", 0.1995, 0, 0.9306], ["Sn", "4i", 0.4378, 0, 0.2291], ["Te", "4i", 0.1591, 0, 0.6689], ["Te", "4i", 0.3699, 0, 0.9774]], "relaxed_in": "r²SCAN+rVV10", "starting_structure": "a calculated one from the Alexandria database"}, "ground_state": {"method": "r²SCAN+rVV10", "program": "dft", "energy_above_hull_meV_per_atom": 72, "magnetic_order": "none"}, "run_times": {"this_property": ["r²SCAN+rVV10 single point with electric field gradients (10 atoms, 108 k-points): 6 s on 16 vCPUs (AMD EPYC)."]}}